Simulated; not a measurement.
{"series": "Guests put into the same voids of amorphous Ta₅₀Si₂₀N₃₀, in which only the guest changes", "guest": "Zr", "host": "amorphous Ta₅₀Si₂₀N₃₀", "what": "One extra Zr atom, put in turn into each cell's roomiest void and the roomiest that lies 4.5 Å or more from that, and the lowest way that was found out of the place in which it comes to rest. That can be the site of a host atom, which it has pushed away. These are single hops, often uphill or with neighbours moving too, and not a path across the film.", "method": "Plane-wave PAW DFT in our DFT code, in neutral cells at the host's own lattice, with a Gaussian smearing of 0.1 eV and no vibrational terms. r²SCAN relaxed the atoms to about 0.025 eV/Å, and ran climbing-image elastic bands to 0.06, at the one k-point (¼, ¼, ¼) and without the program's default test that a top has only one unstable direction. Its energies are single points with a search for lower electronic states, on a shifted 2×2×2 mesh, with a smooth cutoff centred on 510 eV, and are extrapolated to no smearing. PBEsol and RPBE have the same structures, scaled to the host's volume in that functional, with no relaxation or search of their own, so a very low barrier can come out negative. They start from r²SCAN's state, or for a foreign guest from V to Ni afresh, with a moment on it.", "search": "The learned potential PET-MAD-S 1.6 let the guest fall, up to six times, to any lower state that it found within 2 Å or behind a barrier under 0.3 eV. It then pulled it in up to 16 directions until it rested in a well 2 Å or more away, and relaxed up to six of those paths. r²SCAN ran up to four of the lowest. From r²SCAN's start, another learned potential then made bands to up to 32 points around the guest, and r²SCAN ran up to three of the lowest. Where r²SCAN met a lower start, both searches proposed again from there, for up to six rounds in all. r²SCAN's lowest band from the last start that moves the guest 1.8 Å or more is given, with any that ends in a well preferred. In 3 of the voids a like guest's result pointed to a much lower path or site, so its path, or its whole structure with this guest in its place, was tried too, with more rounds from any lower start. ", "definitions": "The solution energy is the cell's with the guest, less the host's and that of an atom of the guest's element. Where the host relaxed to a lower state once the guest was taken out, that state is the reference (host_settled_by_eV). The barrier is the path's top over its start, and the top over the element is the sum of those two. Any settling of the glass along the path counts in its top and end. Where the guest's resting place includes the chief moves of a still lower state, which the same cell reached once a guest was taken out in another run, that one is the reference (host_settled_in_another_run_by_eV). An element's reference is its crystal, relaxed in each functional: hexagonal close-packed Zr. A rate is (kT/h) exp(−barrier/kT), with that prefactor assumed, for a guest that is already at the start. It ignores the hop back, and so is no rate of diffusion. Neighbours lie within 0.45 Å of the sum of the two covalent radii. Charges and volumes are Bader's, and are null where the program warned of unstable basins at or beside the guest, and for Be, whose charges proved erratic. Moments are Hirshfeld's, and in a host that is otherwise no magnet a small one on the cell alone may be an artefact. atoms_near lists those within 3.6 Å of the guest, by their x, y and z from it in Å. band is at the one k-point, and gives each image's distance of the guest from its start in Å, and its energy in eV. Of the other bands, an unfinished one was usually stopped as too high, so its top is no saddle, and one to no well ends under 0.05 eV below its top. band's_warnings are the program's own codes. estimated_change_at_a_relaxed_volume_eV comes from the pressures and the bulk modulus, and isn't included in any value.", "lab_check": "This missed its check. It rests on three loose measurements of Cu's activation energy, with a mark of 25% on average. The last probably includes the energy of solution, and our mean top over the element is 58% under it. We found no value that we could use for amorphous Ta–N, Ta–Si–N, Ti–Si–N, W–N or a carbide. In 32 scored cases in metallic glasses the same barrier was on average 53% off, and too low in all. So these single hops' barriers and rates shouldn't be taken for those of long-range diffusion. No solution energy was checked.", "known_errors": "Sites differ, so in nitrides and carbides a case's mean solution energy has a standard error of about 0.24 eV (34% of its typical size), and its mean barrier one of 0.23 eV (18%). In other hosts those are 0.16 eV (26%) and 0.18 eV (16%). A missed path leaves a barrier too high, and a missed site leaves a solution energy too high and usually its barrier too low. A settling of the glass that no run exposed counts as binding, and leaves a solution energy too low. The later rounds of the search lowered the first round's top by over 0.1 eV in 161 of 791 voids. In 5% of hops the motion across the top is chiefly the host's, so the barrier of the guest's own step may differ. In 15 cases, a search twice as hard from another seed moved 90 solution energies by a mean of 0.24 eV (31% of their mean size): 22 down and 14 up by over 0.1 eV, and at worst by 2.0. It moved 88 barriers by a mean of 0.29 eV (22% of their mean size): 22 down and 24 up by over 0.1 eV, and at worst by 2.5. It moved those 15 cases' mean barriers by a mean of 0.16 eV (12% of their mean size). Going from the one k-point to the mesh moved 1309 barriers of voids and vacancies by a mean of 0.05 eV (5% of their mean size), and a 3×3×3 mesh then moved 16 voids' barriers by a mean of 0.02 eV (1% of their mean size). VASP's r²SCAN, on the same structures, differed from 23 barriers by a mean of 0.005 eV (0.5% of their mean size). The test of a top's order left 13 voids' barriers unchanged, 12 of them in metallic glasses. Three more, in trial cells of nitrides, gave no comparison, as the repeat found a lower start. No larger cell was tried.", "the_host": {"cells": "3 periodic cells with no surface, chosen from four or five for a low energy and no strong Bragg peak, though so small a cell can be partly ordered or demixed. Learned potentials quenched them from the melt (NEP89, under 1 GPa, at about 9, 30 and 100 K/ps), with springs to keep hot anions from pairing. The learned PET-MAD-S 1.6 annealed each briefly and kept whichever of 750 or more local disturbances, swaps of unlike atoms among them, lowered it, and r²SCAN relaxed it to about zero stress. Such a glass can still settle further, and a deposited film can be more porous, less pure or crystalline.", "atoms_in_a_cell": {"N": 33, "Si": 22, "Ta": 55}, "in_r²SCAN_without_spin": {"density_g_cm3": 12.28, "one_cell's_rough_bulk_modulus_GPa": 220, "states_at_the_Fermi_level_per_eV_and_atom": 0.37, "mean_Bader_charges_e": {"N": -1.72, "Si": -0.85, "Ta": 1.37}}}, "over_the_voids": {"solution_energy_eV": {"count": 6, "mean": {"r²SCAN": -0.91, "PBEsol": -1.05, "RPBE": -0.8}, "methods'_agreement_beyond_0.05_eV": {"on_each_member's_sign": {"agree": 5, "disagree": 1}, "on_each_pair's_order": {"agree": 11, "disagree": 1, "too_close_to_tell": 3}}}, "barrier_eV": {"count": 6, "mean": {"r²SCAN": 1.99, "PBEsol": 2.0, "RPBE": 1.88}, "r²SCAN's_range": [3.59], "r²SCAN's_standard_error": 0.4, "methods'_agreement_beyond_0.05_eV": {"on_each_member's_sign": {"agree": 6, "disagree": 0}, "on_each_pair's_order": {"agree": 15, "disagree": 0}}}, "top_over_the_element_eV": {"count": 6, "mean": {"r²SCAN": 1.08, "PBEsol": 0.95, "RPBE": 1.08}, "r²SCAN's_standard_error": 0.22, "methods'_agreement_beyond_0.05_eV": {"on_each_member's_sign": {"agree": 5, "disagree": 0, "too_close_to_tell": 1}, "on_each_pair's_order": {"agree": 11, "disagree": 3, "too_close_to_tell": 1}}}}, "voids": [{"cell": 1, "solution_energy_eV": {"PBEsol": -0.85, "RPBE": -0.65}, "barrier_eV": {"PBEsol": 0.89, "RPBE": 0.75}, "top_over_the_element_eV": {"PBEsol": 0.04, "RPBE": 0.1}, "end_over_start_eV": {"PBEsol": 0.82, "RPBE": 0.59}, "log10_of_the_hop's_rate_per_s": {"100 °C": {"r²SCAN": 3.0, "PBEsol": 0.9, "RPBE": 2.8, "spread": 2.1}, "400 °C": {"r²SCAN": 7.7, "PBEsol": 6.5, "RPBE": 7.5, "spread": 1.2}}, "in_r²SCAN": {"start's_distance_from_the_void_Å": 0.5, "at_the_start": {"neighbours": {"N": {"count": 2, "shortest_Å": 2.17, "mean_Å": 2.28}, "Si": {"count": 4, "shortest_Å": 2.54, "mean_Å": 2.74}, "Ta": {"count": 7, "shortest_Å": 2.84, "mean_Å": 3.1}}, "charge_e": 1.41, "volume_Å³": 13.5, "moment_μB": 0.0}, "host_atoms_displaced_over_1_Å_at_the_start": {"Si": 1}, "rise_in_the_cell's_pressure_on_insertion_GPa": 2.83, "estimated_change_at_a_relaxed_volume_eV": {"solution_energy": -0.16, "barrier": 0.05}, "at_the_top": {"neighbours": {"Si": {"count": 7, "shortest_Å": 2.44, "mean_Å": 2.93}, "Ta": {"count": 7, "shortest_Å": 2.84, "mean_Å": 3.35}}, "charge_e": 1.28, "volume_Å³": 15.0, "moment_μB": 0.0, "atoms_near": "Si -0.21 0.37 -2.40; Si -1.15 -1.56 1.73; Ta 1.23 -0.88 2.41; N -0.61 2.57 1.25; Si 1.71 -2.37 -0.49; Si 1.81 1.65 1.79; Ta 2.34 1.38 -1.39; Ta -1.37 1.18 2.50; Si -3.01 0.55 0.52; Si 3.07 -0.31 0.51; Si -1.68 -2.74 -0.27; Ta -2.47 1.49 -1.79; Ta 1.47 -1.32 -3.00; Ta -2.04 -1.50 -2.55; N -1.29 3.15 -1.16"}, "moving_most_across_the_top": "the guest", "at_the_end": {"neighbours": {"Si": {"count": 6, "shortest_Å": 2.44, "mean_Å": 2.7}, "Ta": {"count": 7, "shortest_Å": 2.9, "mean_Å": 3.39}}, "charge_e": 1.28, "volume_Å³": 14.7, "moment_μB": 0.0}, "jump_Å": 1.89, "neighbours_left_behind": 7, "other_atoms_that_moved_over_1_Å": [], "band": [[0.0, 0.0], [0.1, 0.02], [0.1, 0.22], [0.5, 0.61], [1.0], [1.5, 0.81], [1.8, 0.71], [1.9, 0.72], [1.9, 0.76]], "band's_warnings": ["neb_end_point"], "other_bands'_tops_eV": ["1.96", "2.32", "2.61 (unfinished)", "3.09 (unfinished)"], "moved_with_spin": false, "rise_in_the_cell's_pressure_from_start_to_top_GPa": -0.51}}, {"cell": 1, "barrier_eV": {"PBEsol": 1.5, "RPBE": 1.16}, "end_over_start_eV": {"PBEsol": 0.86, "RPBE": 0.44}, "log10_of_the_hop's_rate_per_s": {"100 °C": {"r²SCAN": -5.4, "PBEsol": -7.3, "RPBE": -2.8, "spread": 4.5}, "400 °C": {"r²SCAN": 3.0, "PBEsol": 1.9, "RPBE": 4.5, "spread": 2.6}}, "in_r²SCAN": {"start's_distance_from_the_void_Å": 1.6, "at_the_start": {"neighbours": {"N": {"count": 3, "shortest_Å": 2.09}, "Si": {"count": 2, "shortest_Å": 2.76, "mean_Å": 2.86}, "Ta": {"count": 9, "shortest_Å": 2.84, "mean_Å": 3.12}}, "charge_e": 1.52, "volume_Å³": 13.2, "moment_μB": 0.0, "atoms_near": "N -0.26 1.72 -1.16; N 0.40 -0.26 2.24; N -0.12 -2.28 -0.20; Si -2.76 0.04 0.07; Ta 0.95 -2.08 1.69; Ta -1.01 -1.66 -2.20; Ta -0.81 2.74 0.66; Si 2.90 0.56 0.21; Ta 1.53 1.52 2.12; Ta -1.64 0.52 2.49; Ta 0.16 0.87 -3.02; Ta -2.05 -2.32 1.08; Ta 1.90 -2.41 -1.46; Ta -2.42 1.87 -1.70; N 1.15 3.32 0.57"}, "host_atoms_displaced_over_1_Å_at_the_start": {"N": 1, "Si": 1, "Ta": 2}, "rise_in_the_cell's_pressure_on_insertion_GPa": 1.56, "estimated_change_at_a_relaxed_volume_eV": {"solution_energy": -0.05, "barrier": -0.15}, "at_the_top": {"neighbours": {"N": {"count": 1, "shortest_Å": 2.26, "mean_Å": 2.26}, "Si": {"count": 2, "shortest_Å": 2.72, "mean_Å": 2.83}, "Ta": {"count": 10, "shortest_Å": 2.91, "mean_Å": 3.27}}, "charge_e": 1.25, "volume_Å³": 15.8, "moment_μB": 0.0}, "moving_most_across_the_top": "the guest", "at_the_end": {"neighbours": {"N": {"count": 2, "shortest_Å": 2.39, "mean_Å": 2.43}, "Si": {"count": 2, "shortest_Å": 2.63, "mean_Å": 2.77}, "Ta": {"count": 11, "shortest_Å": 2.69, "mean_Å": 3.27}}, "charge_e": 1.22, "volume_Å³": 14.4, "moment_μB": 0.0}, "jump_Å": 1.98, "neighbours_left_behind": 6, "other_atoms_that_moved_over_1_Å": ["Ta 1.4", "N 1.3", "Ta 1.0", "Si 1.0"], "band": [[0.0, 0.0], [0.0, 0.06], [0.1, 0.44], [0.1, 0.57], [0.1, 0.49], [0.4, 0.65], [1.0, 1.35], [1.6, 0.97], [1.9, 0.82], [1.9, 0.71], [2.0, 0.34]], "other_bands'_tops_eV": ["1.97 (unfinished)", "2.01 (unfinished)", "2.95 (unfinished)", "4.24 (unfinished)"], "moved_with_spin": false, "rise_in_the_cell's_pressure_from_start_to_top_GPa": 1.56}}, {"cell": 2, "solution_energy_eV": {"r²SCAN": -0.82, "PBEsol": -0.82, "RPBE": -0.82}, "barrier_eV": {"r²SCAN": 1.91, "PBEsol": 1.75, "RPBE": 1.62}, "top_over_the_element_eV": {"r²SCAN": 1.09, "RPBE": 0.8}, "end_over_start_eV": {"r²SCAN": 1.0, "PBEsol": 1.08}, "log10_of_the_hop's_rate_per_s": {"100 °C": {"r²SCAN": -12.9, "PBEsol": -10.8, "RPBE": -9.0, "spread": 3.9}, "400 °C": {"r²SCAN": -1.2, "PBEsol": 0.0, "RPBE": 1.0, "spread": 2.2}}, "in_r²SCAN": {"start's_distance_from_the_void_Å": 1.1, "at_the_start": {"neighbours": {"N": {"count": 4, "shortest_Å": 2.04, "mean_Å": 2.2}, "Si": {"count": 1, "shortest_Å": 2.59, "mean_Å": 2.59}, "Ta": {"count": 8, "shortest_Å": 2.93, "mean_Å": 3.17}}, "charge_e": 1.9, "volume_Å³": 12.1, "moment_μB": 0.0, "atoms_near": "N -1.13 -1.68 -0.29; N -1.41 1.52 0.14; N 1.29 0.95 1.49; N -0.85 -0.84 2.19; Si 1.53 1.17 -1.73; Ta 1.12 -0.77 2.59; Ta -1.16 1.81 -2.04; Ta 2.99 0.79 0.39; Ta 0.25 -2.89 -1.20; Ta -2.57 -1.68 1.11; Ta -2.20 1.18 2.11; Ta 0.21 -0.65 -3.24; Si -0.74 3.24 0.23; Ta -2.20 -1.57 -1.99; N 1.96 -2.83 -0.06"}, "host_atoms_displaced_over_1_Å_at_the_start": {"N": 2, "Si": 1, "Ta": 1}, "rise_in_the_cell's_pressure_on_insertion_GPa": 3.53, "estimated_change_at_a_relaxed_volume_eV": {"solution_energy": -0.27, "barrier": 0.01}, "at_the_top": {"neighbours": {"N": {"count": 3, "shortest_Å": 2.05, "mean_Å": 2.28}, "Si": {"count": 3, "shortest_Å": 2.6, "mean_Å": 2.63}, "Ta": {"count": 9, "shortest_Å": 2.92, "mean_Å": 3.3}}, "charge_e": 1.61, "volume_Å³": 12.4, "moment_μB": 0.0}, "moving_most_across_the_top": "Si, 2.7 Å from the guest", "at_the_end": {"neighbours": {"N": {"count": 3, "shortest_Å": 2.14, "mean_Å": 2.19}, "Si": {"count": 3, "shortest_Å": 2.61, "mean_Å": 2.83}, "Ta": {"count": 8, "shortest_Å": 2.94, "mean_Å": 3.23}}, "charge_e": 1.74, "volume_Å³": 12.4, "moment_μB": 0.0}, "jump_Å": 2.39, "neighbours_left_behind": 6, "other_atoms_that_moved_over_1_Å": ["Si 2.4", "Ta 1.8", "N 1.3", "Ta 1.1"], "band": [[0.0, 0.0], [0.3, 0.45], [0.4, 0.56], [0.8, 1.13], [1.6, 1.44], [1.8, 1.42], [2.0, 1.53], [2.0, 1.91], [2.2, 1.67], [2.3, 1.47], [2.4, 1.05]], "other_bands'_tops_eV": ["2.06 (unfinished)", "2.08 (unfinished)", "3.66 (unfinished)"], "moved_with_spin": false, "rise_in_the_cell's_pressure_from_start_to_top_GPa": -0.07}}, {"cell": 2, "solution_energy_eV": {"PBEsol": -2.92, "RPBE": -2.24}, "barrier_eV": {"r²SCAN": 3.59, "PBEsol": 3.29, "RPBE": 3.34}, "top_over_the_element_eV": {"PBEsol": 0.37, "RPBE": 1.1}, "end_over_start_eV": {"r²SCAN": 3.53, "PBEsol": 3.29, "RPBE": 3.21}, "log10_of_the_hop's_rate_per_s": {"100 °C": {"r²SCAN": -35.5, "PBEsol": -31.6, "RPBE": -32.2, "spread": 3.9}, "400 °C": {"r²SCAN": -13.7, "PBEsol": -11.5, "RPBE": -11.8, "spread": 2.2}}, "host_settled_by_eV": {"r²SCAN": 0.21}, "in_r²SCAN": {"start's_distance_from_the_void_Å": 0.8, "at_the_start": {"neighbours": {"N": {"count": 4, "shortest_Å": 2.18, "mean_Å": 2.28}, "Si": {"count": 2, "shortest_Å": 2.69, "mean_Å": 2.76}, "Ta": {"count": 11, "shortest_Å": 3.0, "mean_Å": 3.22}}, "charge_e": 1.72, "volume_Å³": 12.4, "moment_μB": 0.0}, "host_atoms_displaced_over_1_Å_at_the_start": {"N": 2, "Si": 2, "Ta": 2}, "rise_in_the_cell's_pressure_on_insertion_GPa": 0.52, "estimated_change_at_a_relaxed_volume_eV": {"solution_energy": -0.08, "barrier": -0.07}, "at_the_top": {"neighbours": {"N": {"count": 4, "shortest_Å": 2.15, "mean_Å": 2.36}, "Si": {"count": 3, "shortest_Å": 2.79, "mean_Å": 2.89}, "Ta": {"count": 8, "shortest_Å": 2.87, "mean_Å": 3.28}}, "charge_e": 1.8, "volume_Å³": 13.2, "moment_μB": 0.0}, "moving_most_across_the_top": "N, 2.3 Å from the guest", "at_the_end": {"neighbours": {"N": {"count": 3, "shortest_Å": 2.12, "mean_Å": 2.19}, "Si": {"count": 3, "shortest_Å": 2.71, "mean_Å": 2.8}, "Ta": {"count": 7, "shortest_Å": 2.94, "mean_Å": 3.18}}, "charge_e": 1.77, "volume_Å³": 13.0, "moment_μB": 0.0}, "jump_Å": 2.34, "neighbours_left_behind": 10, "other_atoms_that_moved_over_1_Å": ["Ta 1.9", "Si 1.6", "Si 1.3", "N 1.2", "Ta 1.1", "N 1.1", "N 1.0"], "band": [[0.0, 0.0], [0.1, 0.52], [0.1, 0.83], [0.2, 2.1], [0.1, 2.34], [0.6, 2.48], [1.3, 2.1], [1.3, 2.25], [1.5, 1.95], [2.1, 3.57], [2.3, 3.46]], "other_bands'_tops_eV": ["5.49 (unfinished)", "5.67 (unfinished)"], "moved_with_spin": false, "rise_in_the_cell's_pressure_from_start_to_top_GPa": 0.4}}, {"cell": 3, "solution_energy_eV": {"r²SCAN": -0.92, "PBEsol": -1.21, "RPBE": -0.84}, "barrier_eV": {"r²SCAN": 2.38, "PBEsol": 2.39, "RPBE": 2.36}, "top_over_the_element_eV": {"r²SCAN": 1.45, "PBEsol": 1.18, "RPBE": 1.53}, "end_over_start_eV": {"PBEsol": 0.21, "RPBE": -0.03}, "log10_of_the_hop's_rate_per_s": {"100 °C": {"r²SCAN": -19.2, "PBEsol": -19.4, "RPBE": -19.0, "spread": 0.4}, "400 °C": {"r²SCAN": -4.6, "PBEsol": -4.7, "RPBE": -4.5, "spread": 0.2}}, "in_r²SCAN": {"start's_distance_from_the_void_Å": 1.6, "at_the_start": {"neighbours": {"N": {"count": 3, "shortest_Å": 2.19, "mean_Å": 2.26}, "Si": {"count": 2, "shortest_Å": 2.59, "mean_Å": 2.59}, "Ta": {"count": 11, "shortest_Å": 2.96, "mean_Å": 3.25}}, "charge_e": 1.6, "volume_Å³": 12.6, "moment_μB": 0.0, "atoms_near": "N -2.11 0.51 0.35; N 0.58 0.24 2.18; N -0.78 -2.15 0.37; Si 0.67 1.40 -2.07; Si 2.37 -0.90 -0.53; Ta -0.15 -1.76 2.38; Ta -1.90 1.88 -1.29; Ta -1.50 0.99 2.37; Ta 0.33 -2.60 -1.42; Ta 1.36 2.20 1.79; Ta -2.70 -1.46 0.89; Ta -0.87 -0.30 -3.12; Ta 2.68 -0.39 1.84"}, "host_atoms_displaced_over_1_Å_at_the_start": {"Si": 2}, "rise_in_the_cell's_pressure_on_insertion_GPa": 2.28, "estimated_change_at_a_relaxed_volume_eV": {"solution_energy": -0.12, "barrier": 0.01}, "at_the_top": {"neighbours": {"N": {"count": 3, "shortest_Å": 2.09, "mean_Å": 2.17}, "Si": {"count": 2, "shortest_Å": 2.68, "mean_Å": 2.71}, "Ta": {"count": 10, "shortest_Å": 2.68, "mean_Å": 3.19}}, "charge_e": 1.43, "volume_Å³": 12.6, "moment_μB": 0.0}, "moving_most_across_the_top": "Ta, 2.7 Å from the guest", "at_the_end": {"neighbours": {"N": {"count": 5, "shortest_Å": 2.16, "mean_Å": 2.32}, "Si": {"count": 1, "shortest_Å": 2.74, "mean_Å": 2.74}, "Ta": {"count": 12, "shortest_Å": 2.93, "mean_Å": 3.36}}, "charge_e": 1.86, "volume_Å³": 12.2, "moment_μB": 0.0}, "jump_Å": 3.06, "neighbours_left_behind": 8, "other_atoms_that_moved_over_1_Å": ["Ta 2.1", "Si 1.3", "N 1.2", "Si 1.1"], "band": [[0.0, 0.0], [0.1, 0.7], [1.0, 1.79], [1.5, 1.63], [1.9, 2.23], [2.2, 2.35], [2.2, 2.4], [2.3, 1.69], [2.5, 0.65], [2.8, 0.11], [3.1, -0.29]], "other_bands'_tops_eV": ["2.61", "4.03 (unfinished)", "4.56 (unfinished)", "5.01 (unfinished)"], "moved_with_spin": false, "rise_in_the_cell's_pressure_from_start_to_top_GPa": -0.1}}, {"cell": 3, "took_the_site_of_a_host_atom": "Si", "solution_energy_eV": {"r²SCAN": -0.79, "PBEsol": -0.36, "RPBE": -0.63}, "barrier_eV": {"r²SCAN": 2.01, "PBEsol": 2.2, "RPBE": 2.07}, "top_over_the_element_eV": {"r²SCAN": 1.22, "PBEsol": 1.84, "RPBE": 1.44}, "end_over_start_eV": {"r²SCAN": 1.22, "PBEsol": 1.34, "RPBE": 1.32}, "log10_of_the_hop's_rate_per_s": {"100 °C": {"r²SCAN": -14.2, "PBEsol": -16.8, "RPBE": -15.1, "spread": 2.6}, "400 °C": {"r²SCAN": -1.9, "PBEsol": -3.3, "RPBE": -2.3, "spread": 1.4}}, "host_settled_in_another_run_by_eV": {"r²SCAN": 0.14}, "in_r²SCAN": {"start's_distance_from_the_void_Å": 1.8, "at_the_start": {"neighbours": {"N": {"count": 2, "shortest_Å": 2.14, "mean_Å": 2.24}, "Si": {"count": 3, "shortest_Å": 2.53, "mean_Å": 2.66}, "Ta": {"count": 10, "shortest_Å": 2.77, "mean_Å": 3.22}}, "charge_e": 1.36, "volume_Å³": 13.1, "moment_μB": 0.0, "atoms_near": "N 2.03 -0.65 -0.16; N -1.19 1.86 0.78; Si -0.12 -1.28 2.18; Si -1.92 -0.57 -1.78; Si -2.14 1.59 -0.72; Ta 0.00 1.08 -2.55; Ta 2.35 1.67 -0.77; Ta 2.15 -0.16 2.12; Ta -2.11 -2.17 0.45; Ta 1.50 -2.71 0.65; Ta -2.30 0.36 2.16; N 2.36 1.75 1.28; Ta 0.46 2.26 2.26; Ta -0.52 -2.81 -1.86; N -1.41 2.67 -1.88; Ta 2.14 -1.44 -2.49; N 2.13 0.82 -2.78"}, "host_atoms_displaced_over_1_Å_at_the_start": {"N": 1, "Si": 2, "Ta": 2}, "rise_in_the_cell's_pressure_on_insertion_GPa": 3.12, "estimated_change_at_a_relaxed_volume_eV": {"solution_energy": -0.21, "barrier": -0.26}, "at_the_top": {"neighbours": {"N": {"count": 2, "shortest_Å": 2.05, "mean_Å": 2.13}, "Si": {"count": 4, "shortest_Å": 2.56, "mean_Å": 3.0}, "Ta": {"count": 8, "shortest_Å": 2.79, "mean_Å": 3.29}}, "charge_e": 1.59, "volume_Å³": 13.9, "moment_μB": 0.0, "atoms_near": "N 0.42 1.25 1.56; N 0.25 1.59 -1.51; Si -0.18 -1.85 -1.76; Ta -0.74 -0.71 2.59; Ta 1.64 -0.06 -2.31; Si -2.60 0.58 1.22; Ta 1.52 2.73 0.12; Ta -2.66 -1.46 -0.95; Si 1.42 -2.10 1.99; Si -0.99 2.85 -1.30; Ta -0.46 -3.23 0.60; Ta 2.13 1.13 2.61"}, "moving_most_across_the_top": "the guest", "at_the_end": {"neighbours": {"N": {"count": 3, "shortest_Å": 2.16, "mean_Å": 2.3}, "Si": {"count": 3, "shortest_Å": 2.58, "mean_Å": 2.64}, "Ta": {"count": 7, "shortest_Å": 2.86, "mean_Å": 3.32}}, "charge_e": 1.65, "volume_Å³": 13.2, "moment_μB": 0.0}, "jump_Å": 3.12, "neighbours_left_behind": 9, "other_atoms_that_moved_over_1_Å": ["Si 2.7"], "band": [[0.0, 0.0], [0.1, 0.91], [0.1, 0.97], [0.2], [0.3, 1.44], [0.3, 1.39], [0.6, 1.63], [1.2, 1.99], [2.0], [2.7, 1.82], [3.1, 1.37]], "other_bands'_tops_eV": ["2.65", "3.82 (unfinished)", "4.03 (unfinished)", "4.28 (unfinished)"], "moved_with_spin": false, "rise_in_the_cell's_pressure_from_start_to_top_GPa": 1.57}}], "run_times": ["a search for paths on the learned potential PET-MAD-S 1.6 (111 atoms): 2,645 s on 16 vCPUs (Intel Xeon).", "r²SCAN relaxations and elastic bands in our DFT code, for a guest in a void, 20 runs (111 atoms): 28 to 179 s each on one H100.", "searches for saddles and their ends with a learned potential, and not DFT, 9 runs (111 atoms): 13 to 116 s each on one shared H100.", "searches for lower electronic states, and single points in r²SCAN, PBEsol and RPBE, in our DFT code, 7 runs (110 to 111 atoms): 42 to 164 s each on one H100.", "a search for paths on the learned potential PET-MAD-S 1.6, 3 runs (111 atoms): 1,851 to 3,665 s each on 4 vCPUs (AMD EPYC).", "r²SCAN relaxation of an element's crystal in our DFT code (2 atoms): 12 s on 8 vCPUs (AMD EPYC).", "PBEsol relaxation of an element's crystal in our DFT code (2 atoms): 8 s on 8 vCPUs (AMD EPYC).", "RPBE relaxation of an element's crystal in our DFT code (2 atoms): 9 s on 8 vCPUs (AMD EPYC).", "searches for lower electronic states, and single points in r²SCAN, PBEsol and RPBE, in our DFT code, 3 runs (110 atoms): 40 to 50 s each on one H200."]}